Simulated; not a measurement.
{"formula": "Ag2HgCl6", "space_group": "P2_1/c", "property": "magnetic ground state among collinear orders", "method": {"name": "r²SCAN+rVV10", "program": "dft", "known_error": "On insulators without a U in our tests, it told rightly whether a magnet has a net moment or is an antiferromagnet in 124 of 135, missed measured ordered moments by 0.4 μB on average, and gave an order to 9 of 22 that really have none. Its competing phases and elements may have used any of our builds. Put on one zero, their energies agreed within 0.13 meV per atom in nine of ten, but about one magnetic run in fifty ended in another state."}, "notes": ["The moments are spins alone, and a site's is that within a sphere whose radius is about 0.4 of its atom's shortest bond.", "A label such as Cl1 counts that element's sites, in the structure's order.", "The values with spin–orbit coupling rest on a further run, with no atom moved and the spins started along c. All the others leave it out."], "caution": "Some of these results are doubtful; see the notes after them.", "values": {"magnetic_order": "antiferromagnetic", "kind_of_order_is_decided_in_this_method": true, "net_moment_μB_per_formula_unit": 0.0, "site_moments_μB": {"Ag": [0.2, -0.2], "Cl1": [0.07, -0.07], "Cl2": [0.07, -0.07]}, "with_spin_orbit": {"sizes_of_spin_moments_μB": {"Ag": 0.19}}, "without_it_on_the_same_k_points": {"sizes_of_spin_moments_μB": {"Ag": 0.19}}, "list_of_orders": [{"order": "the ground state's order (spins opposed in none of the Ag–Ag pairs at 4.00 Å, all at 4.57 Å and none at 4.89 Å)", "energy_meV_per_magnetic_atom": -8.7}, {"order": "spins opposed in all of the Ag–Ag pairs at 4.00 Å, all at 4.57 Å and none at 4.89 Å", "energy_meV_per_magnetic_atom": -7.5}, {"order": "no moments", "energy_meV_per_magnetic_atom": 0}]}, "structure": {"cell": {"a": 6.49, "b": 5.874, "c": 12.686, "beta": 114.82}, "sites": [["Ag", "4e", 0.3314, -0.008, 0.8271], ["Hg", "2a", 0, 0, 0], ["Cl", "4e", 0.04, 0.2449, 0.8392], ["Cl", "4e", 0.315, 0.7449, 0.4845], ["Cl", "4e", 0.3762, 0.2612, 0.1821]], "relaxed_in": "r²SCAN+rVV10", "starting_structure": "a calculated one from the Alexandria database"}, "ground_state": {"method": "r²SCAN+rVV10", "program": "dft", "energy_above_hull_meV_per_atom": 25}, "notes_on_the_results": {"notes": ["By their coarse meshes of k-points, the list's energies can be several meV off.", "The crystal's strongest bonds, judged by their lengths, formed layers before its relaxation, and now form a three-dimensional network.", "Spins are parallel out to 4.00 Å, and opposed in all of the Ag–Ag pairs at 4.57 Å and in none at 4.89 Å. The spins form (1 0 −2) layers 1.9 to 3.5 Å apart, two up and two down.", "This is the lowest state found from 19 collinear starts. The list's distances and energies, per Ag, are from rougher runs with fewer k-points, on the structure relaxed from parallel spins. With the full k-points, and relaxed only where that promised a gain, this state lies 9.2 meV per Ag below the state without moments. Relaxing this order promised next to no gain, so its structure is the one to which the parallel start relaxed.", "The ground state's band edges weren't searched for again with spin–orbit coupling, so its gap with that may be too wide.", "In r²SCAN+rVV10, a gap as narrow as this crystal's is often half the real one, or less."]}}